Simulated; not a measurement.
{"film": "amorphous Zn₂SiO₄", "guest": "Fe", "charge": "+2", "method": "Plane-wave PAW DFT in our DFT code, at Γ, in fixed periodic cells with one added atom of the guest. Many starts were proposed by a learned potential, and r²SCAN found every structure here, with a cutoff of 330 eV, coarse grids and a held total spin. Energies are single points at those structures, with a free spin and the program's search for lower electronic states, in r²SCAN, r²SCAN+rVV10 and PBEsol at 570 eV, and in HSE06 and DD-PBE0 at 510 eV. (The cutoffs are smooth, and the program's warnings quote their upper ends, 10% higher.) Another method may prefer another site, spin or path than r²SCAN's. DD-PBE0 is PBE0 with 1/ε∞ of exact exchange, here 0.32. A full shell with a wide gap was tested for a magnetic state only in r²SCAN. There is no spin–orbit coupling, and no thermal or zero-point term. A cell's highest filled and lowest empty Kohn–Sham levels are given where they lie at the guest, shifted for its images, which can put them outside the gap.", "cells": "The film is modelled by 5 periodic cells, with no surface, which were chosen from 8 for a low energy and a wide gap. They were quenched from the melt, with springs to keep hot anions from pairing: 5 by the learned potential NEP89, under 1 GPa, at a median of about 8 K/ps. The learned potential PET-MAD-S 1.6 then annealed each briefly and kept whichever of 320 or more local disturbances lowered it, and r²SCAN+rVV10 relaxed it to zero stress. This record uses 2 of them.", "check_against_measurements": "This film and charge haven't been checked. In the method's main check, which it missed, singly charged ions' barriers in SiO₂ and As₂Se₃ were about a quarter too low. Six looser comparisons were from 56% too low to 31% too high, and four disputed or doubtful measurements were missed by factors of 2 to 9.", "known_errors": "Cells' barriers scatter by a median 21% of their mean. A missed chain leaves a barrier too high, and a missed site too low. Searched twice as hard from another seed, 11 barriers under 2.8 eV moved by a mean of 7% (37% at worst). Higher ones are usually too high: 11 moved by a mean of 12% (39% at worst), mostly downwards. The RPA, at r²SCAN's structures, differed from 113 full shells' barriers by a mean of 4%, and VASP's r²SCAN from 14 barriers by 1%. In cells four times as large, 9 barriers at charge +1 moved by a mean of 1.4%, and 3 other saddles weren't found again. Real films have rarer and deeper traps, and other defects, than a few small cells do.", "film_alone": {"atoms_in_a_cell": {"O": 64, "Si": 16, "Zn": 32}, "density_g_per_cm3": 4.56, "r²SCAN_permittivity_at_Γ_as_a_median_of_three_cells": {"static": 9.92, "optical": 3.15}, "gap_at_Γ_eV": {"r²SCAN": 2.85, "r²SCAN+rVV10": 2.79, "PBEsol": 2.27, "HSE06": 4.15, "DD-PBE0": 5.62}}, "definitions": "A cell's barrier is the highest top on the lowest chain of hops found that takes the guest from its lowest site to a site at least 10 Å away, and counts from the lowest site. The search, in r²SCAN, pulled the guest from the low sites in many directions, ran elastic bands between some of them, converged the saddles that mattered, and relaxed to both sides of each. The other methods were run only at the first site and r²SCAN's one or two highest tops, so they can miss their own highest. It's that atom's own barrier, with no field and no other defect. The charge is the whole cell's, and the barrier has no correction for its images. The film's strain energy is that of its atoms as they stand, with the guest taken away, over the untouched film. Its lasting change compares the last site with the first, each emptied and relaxed. Two of the film's atoms count as bonded up to 0.33 Å over their covalent radii's sum, unless both are Si, Ge, B or P and they share two or more N, O or C neighbours. A bond is listed as broken or made only if their distance also changes by over 0.5 Å, and a metal's contacts with metals, Si or Ge aren't listed.", "this_charge's_mean_energy_over_the_stablest_at_mid-gap_eV": {"r²SCAN": 0.0, "HSE06": 0.0}, "methods_spread_percent_of_r²SCAN's": 10, "methods_agree_on_the_cells'_order": true, "rates": {"about": "log₁₀ of the rate a second of such a move, from each method's mean barrier, with an assumed prefactor of 10¹³ a second, no field, and the film and the charge unchanged. An error of 0.2 eV is 1.5 powers of ten at 400 °C.", "100 °C": {"r²SCAN": -20.9, "r²SCAN+rVV10": -20.9, "PBEsol": -19.8, "HSE06": -22.3, "DD-PBE0": -23.1, "r²SCAN's_slowest_and_fastest_cells": [-23.9, -17.9]}, "400 °C": {"r²SCAN": -5.8, "r²SCAN+rVV10": -5.8, "PBEsol": -5.2, "HSE06": -6.5, "DD-PBE0": -7.0, "r²SCAN's_slowest_and_fastest_cells": [-7.4, -4.1]}}, "by_cell": {"cell 1": {"search": "14 paths that a learned potential proposed, 554 pulls (3 of them drawing together atoms of the film that had lost a bond) and 17 bands met 311 sites and 75 converged saddles, in 25,810 force calls, of which the last 4,187 gained little or nothing. It had gone on from a lower site that was found after it first ended.", "r²SCAN": {"lowest_site": {"film's_bonds_changed": {"broken": {"Zn–O": 35}, "made": {"Zn–O": 30, "Si–O": 1}}, "neighbours_Å": "O 1.93, O 1.95, O 2.10, O 2.14", "guest's_Bader_charge_e": 1.43, "cell's_moment_μB": 4.0, "guest's_Hirshfeld_moment_μB": 3.61, "highest_filled_level": {"over_the_film's_valence_edge_eV": 1.12, "share_on_the_guest": 0.9}, "film's_strain_energy_eV": 2.17, "atoms_within_3.6_Å_of_the_guest_xyz": "O -1.64 -0.77 0.67; O 1.93 -0.06 0.27; O 0.03 1.79 1.11; O -0.08 0.93 -1.93; Si -0.62 1.49 2.57; Si -1.63 1.55 -2.19; O -1.34 -2.31 -1.69; Zn 1.23 2.42 -1.69; Si -2.86 -0.08 1.46; Zn 2.41 -1.48 1.55; O -1.90 2.52 -0.94; Zn 2.67 1.57 1.16; O 0.03 0.21 3.34; Zn 3.16 -0.63 -1.10; O -2.23 1.16 2.39; Zn -2.64 -2.25 -0.25; O -2.67 0.32 -2.39"}, "highest_top": {"distance_from_the_lowest_site_Å": 9.9, "film's_bonds_changed_since_then": {"broken": {"Zn–O": 16, "Si–O": 1}, "made": {"Zn–O": 18}}, "neighbours_Å": "O 1.90, O 1.91, O 2.07", "guest's_Bader_charge_e": 1.41, "cell's_moment_μB": 4.0, "guest's_Hirshfeld_moment_μB": 3.64, "highest_filled_level": {"over_the_film's_valence_edge_eV": 0.59, "share_on_the_guest": 0.83}, "film's_strain_energy_eV": 4.02, "atoms_within_3.6_Å_of_the_guest_xyz": "O -0.68 -0.31 1.75; O -1.38 -0.96 -0.89; O 1.47 0.94 1.12; O 1.57 -2.29 -0.11; Zn -0.16 1.51 2.37; Zn -0.17 -2.54 -1.24; O -0.42 1.99 -2.20; O -2.36 1.95 0.19; Si 2.05 2.36 0.52; Zn -0.91 3.08 -0.66; Si -1.26 -1.50 2.64; Zn -2.49 -2.15 0.23; O 0.65 3.24 0.68; O 0.24 -1.75 -2.98; O 2.54 2.13 -1.02; O 2.32 -0.03 -2.66; Zn -1.88 -1.06 -2.79; Si 2.67 -2.08 1.07"}, "hops": [{"top_eV": 1.32, "neighbours_at_the_top_Å": "O 1.89, O 1.93, O 2.15, O 2.23", "next_site_eV": 0.49, "neighbours_there_Å": "O 1.96, O 1.96, O 2.06, O 2.31, O 2.54", "guest_moves_Å": 0.5, "film's_largest_move_Å": 1.7, "lesser_sites_passed": 3}, {"top_eV": 1.68, "neighbours_at_the_top_Å": "O 1.87, O 1.94, O 2.15, O 2.18, Zn 2.43, Zn 2.49, O 2.51", "next_site_eV": 0.69, "neighbours_there_Å": "O 1.91, O 1.98, O 2.10, O 2.30, O 2.34", "guest_moves_Å": 2.7, "film's_largest_move_Å": 2.9, "lesser_sites_passed": 3}, {"top_eV": 1.69, "top_is": "the highest point of a pull or a band, as no saddle converged", "neighbours_at_the_top_Å": "O 1.83, O 1.95, O 2.08, O 2.31", "next_site_eV": 0.59, "neighbours_there_Å": "O 1.93, O 1.95, O 2.09, O 2.21, Zn 2.58", "guest_moves_Å": 2.4, "film's_largest_move_Å": 1.1}, {"top_eV": 1.51, "neighbours_at_the_top_Å": "O 1.91, O 1.93, O 2.17, Zn 2.89", "next_site_eV": 0.66, "neighbours_there_Å": "O 1.91, O 1.95, O 2.05, O 2.13, O 2.54", "guest_moves_Å": 2.6, "film's_largest_move_Å": 1.5, "lesser_sites_passed": 3}, {"top_eV": 2.27, "neighbours_at_the_top_Å": "O 1.85, O 1.88, O 2.08, Zn 2.97, Zn 3.12", "next_site_eV": 1.17, "neighbours_there_Å": "O 1.88, O 1.91, O 2.00, O 2.26", "guest_moves_Å": 3.3, "film's_largest_move_Å": 1.7, "lesser_sites_passed": 5}, {"top_eV": 2.28, "neighbours_at_the_top_Å": "O 1.90, O 1.91, O 2.07", "next_site_eV": 1.7, "neighbours_there_Å": "O 1.93, O 1.98, O 1.98, O 2.24", "guest_moves_Å": 2.1, "film's_largest_move_Å": 2.3}], "film's_bonds_changed_at_the_end": {"broken": {"Zn–O": 18, "Si–O": 1}, "made": {"Zn–O": 22}}, "lasting_change_in_the_film_eV": -0.78}}, "cell 2": {"search": "16 paths that a learned potential proposed, 323 pulls and 9 bands met 220 sites and 86 converged saddles, in 16,482 force calls, of which the last 4,119 gained little or nothing. It had gone on from a lower site that was found after it first ended.", "r²SCAN": {"lowest_site": {"film's_bonds_changed": {"broken": {"Zn–O": 31}, "made": {"Zn–O": 25}}, "neighbours_Å": "O 1.94, O 2.00, O 2.00, O 2.04", "guest's_Bader_charge_e": 1.44, "cell's_moment_μB": 4.0, "guest's_Hirshfeld_moment_μB": 3.63, "highest_filled_level": {"over_the_film's_valence_edge_eV": 1.67, "share_on_the_guest": 0.82}, "film's_strain_energy_eV": 2.8, "atoms_within_3.6_Å_of_the_guest_xyz": "O 1.66 0.09 0.99; O -1.94 0.12 0.46; O 0.49 -1.67 -0.99; O -0.25 1.96 -0.53; Zn -2.20 1.88 -0.43; Si -0.09 -1.52 -2.51; Zn -2.62 -1.19 -0.77; O -1.59 -0.87 -2.38; Zn 0.98 0.25 2.82; Si 3.06 -0.03 0.18; O 2.92 0.62 -1.31; Si 0.82 3.15 -0.51; O -0.88 -0.56 3.19; Zn -2.60 -0.20 2.25; O 0.90 -0.49 -3.32; Zn 2.11 -2.76 -0.82"}, "highest_top": {"distance_from_the_lowest_site_Å": 7.1, "film's_bonds_changed_since_then": {"broken": {"Zn–O": 10}, "made": {"Zn–O": 9, "Si–O": 1}}, "neighbours_Å": "O 1.91, O 1.93, O 2.32, O 2.39", "guest's_Bader_charge_e": 1.42, "cell's_moment_μB": 4.0, "guest's_Hirshfeld_moment_μB": 3.62, "highest_filled_level": {"over_the_film's_valence_edge_eV": 1.12, "share_on_the_guest": 0.86}, "film's_strain_energy_eV": 4.23, "atoms_within_3.6_Å_of_the_guest_xyz": "O -0.94 0.82 -1.45; O 0.97 1.12 1.24; O 0.12 -2.23 -0.63; O -1.66 0.67 1.59; O 1.36 -1.30 1.85; O -2.57 -1.23 -0.16; Si -2.45 -0.68 1.38; Si 2.00 0.21 2.09; Si -1.32 2.44 -1.21; O 0.01 3.16 -0.51; Zn -2.24 -0.41 -2.30; Zn 1.67 -2.75 0.50; O -1.60 -1.93 2.11; O 2.89 -0.24 -1.54; Zn 0.48 2.96 1.34; Zn -1.35 -2.97 0.34; Si -0.14 -2.64 -2.28; O 0.74 -1.57 -3.10"}, "hops": [{"top_eV": 2.41, "neighbours_at_the_top_Å": "O 1.86, O 1.93, O 2.30, O 2.33, O 2.36, Zn 2.54", "next_site_eV": 2.22, "neighbours_there_Å": "O 1.84, O 1.95, O 2.13, O 2.25, Zn 2.52, Zn 2.92", "guest_moves_Å": 3.3, "film's_largest_move_Å": 1.2, "lesser_sites_passed": 2}, {"top_eV": 2.41, "neighbours_at_the_top_Å": "O 1.82, O 1.92, O 2.07, O 2.16, Zn 2.48, Zn 2.70", "next_site_eV": 2.25, "neighbours_there_Å": "O 1.81, O 1.92, O 2.05, O 2.14, Zn 2.47", "guest_moves_Å": 0.2, "film's_largest_move_Å": 1.1}, {"top_eV": 2.58, "neighbours_at_the_top_Å": "O 1.79, O 1.92, O 2.13, O 2.23, O 2.39, Zn 2.54, Zn 2.66", "next_site_eV": 0.5, "neighbours_there_Å": "O 1.90, O 1.95, O 2.01, O 2.02", "guest_moves_Å": 2.4, "film's_largest_move_Å": 1.9}, {"top_eV": 2.42, "neighbours_at_the_top_Å": "O 1.94, O 1.96, O 2.01, O 2.12", "next_site_eV": 2.0, "neighbours_there_Å": "O 1.95, O 2.00, O 2.01, O 2.23", "guest_moves_Å": 3.8, "film's_largest_move_Å": 3.1, "lesser_sites_passed": 2}, {"top_eV": 2.73, "neighbours_at_the_top_Å": "O 1.91, O 1.93, O 2.32, O 2.39", "next_site_eV": 1.83, "neighbours_there_Å": "O 1.90, O 1.92, O 1.93", "guest_moves_Å": 1.9, "film's_largest_move_Å": 2.2, "lesser_sites_passed": 2}, {"top_eV": 2.63, "neighbours_at_the_top_Å": "O 1.89, O 1.94, O 2.00, O 2.24", "next_site_eV": 2.31, "neighbours_there_Å": "O 1.91, O 1.97, O 2.23, O 2.25", "guest_moves_Å": 2.8, "film's_largest_move_Å": 0.7, "lesser_sites_passed": 1}], "film's_bonds_changed_at_the_end": {"broken": {"Zn–O": 6}, "made": {"Zn–O": 7}}, "lasting_change_in_the_film_eV": 0.73}}}, "doubts": ["Some of these results are doubtful; see the notes after them."], "notes_on_the_results": {"doubts": ["In cell 2 the guest leaves the film damaged, so a lower way probably exists, which may be a collective one."]}, "run_times": ["further relaxations at one charge, in r²SCAN at the searches' cutoff, in our DFT code, 2 runs (113 atoms): 198 to 211 s each on one H100.", "a stretch of the search for hops, in r²SCAN at the searches' cutoff, in our DFT code, 7 runs (113 atoms): 1,002 to 3,601 s each on one H100.", "searches for saddles and their ends with a learned potential, and not DFT, 6 runs (113 atoms): 449 to 634 s each on one shared H100.", "saddles from proposed paths, in r²SCAN at the searches' cutoff, in our DFT code, 3 runs (113 atoms): 343 to 799 s each on one H100.", "relaxations of the film with the guest taken out, in r²SCAN at the searches' cutoff, in our DFT code, 4 runs (112 atoms): 221 to 731 s each on 4 vCPUs (AMD EPYC 9755).", "single points in r²SCAN, with the search for lower states, in our DFT code, 10 runs (112 to 113 atoms): 120 to 1,215 s each on 8 vCPUs (AMD EPYC 9755).", "single points in r²SCAN, then r²SCAN+rVV10, then PBEsol, with the search for lower states, in our DFT code, 6 runs (113 atoms): 385 to 595 s each on 8 vCPUs (AMD EPYC 9755).", "single points in HSE06, then DD-PBE0, with the search for lower states, in our DFT code, 6 runs (113 atoms): 39 to 48 s each on one H100."]}